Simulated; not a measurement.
{"formula": "BaRuIrGe2", "space_group": "I-4m2", "property": "Bader charges", "method": {"name": "r²SCAN, with Bader's analysis of the density", "program": "our DFT code", "known_error": "In our tests on over 100 crystals, our DFT code's and VASP's mean charges of an element differed by 0.01 e in the median, and by about 0.3 e at most, in perchlorates, where our DFT code's match a calculation with all the electrons."}, "notes": ["A Bader charge is not an oxidation state: in a salt it's usually smaller, and in an alloy it also counts how the atoms share the space.", "Our own script averages the atoms' charges, and gives any maximum of the density on a bond between two like atoms of a non-metal or metalloid to those atoms.", "Electrons between the atoms, as in an electride, count as an atom's unless the density has a maximum there.", "The values leave out spin–orbit coupling."], "values": {"mean_charges_e": {"Ba": 1.3, "Ru": -0.37, "Ir": -0.91, "Ge": -0.01}, "mean_basin_volumes_Å3": {"Ba": 25.2, "Ru": 19.4, "Ir": 22.5, "Ge": 19.1}}, "structure": {"cell": {"a": 4.291, "c": 11.427}, "sites": [["Ba", "2a", 0, 0, 0], ["Ru", "2c", 0, 0.5, 0.25], ["Ir", "2d", 0, 0.5, 0.75], ["Ge", "4e", 0, 0, 0.3512]], "relaxed_in": "r²SCAN", "starting_structure": "a calculated one from the Alexandria database"}, "ground_state": {"method": "r²SCAN", "program": "our DFT code", "energy_above_hull_meV_per_atom": 0, "magnetic_order": "none"}, "run_times": {"this_property": ["Our DFT code, r²SCAN single point with Bader charges (5 atoms, 864 k-points): 28 s on 4 vCPUs (AMD EPYC)."]}}